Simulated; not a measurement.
{"film": "amorphous Al₃O₃N", "guest": "Ni", "method": "Plane-wave PAW DFT in our DFT code, at Γ, in fixed periodic cells with one added atom of the guest. Many starts were proposed by a learned potential, and r²SCAN found every structure here, with a cutoff of 330 eV, coarse grids and a held total spin. Energies are single points at those structures, with a free spin and the program's search for lower electronic states, in r²SCAN, r²SCAN+rVV10 and PBEsol at 570 eV, and in HSE06 and DD-PBE0 at 510 eV. (The cutoffs are smooth, and the program's warnings quote their upper ends, 10% higher.) Another method may prefer another site, spin or path than r²SCAN's. DD-PBE0 is PBE0 with 1/ε∞ of exact exchange, here 0.31. A full shell with a wide gap was tested for a magnetic state only in r²SCAN. There is no spin–orbit coupling, and no thermal or zero-point term. A cell's highest filled and lowest empty Kohn–Sham levels are given where they lie at the guest, shifted for its images, which can put them outside the gap.", "cells": "The film is modelled by 6 periodic cells, with no surface, which were chosen from 12 for a low energy and a wide gap. First the learned potential PET-MAD-S 1.6 quenched them from the melt at a median rate of about 60 K/ps, with springs to keep hot anions from pairing. r²SCAN, in an earlier build of our DFT code, then aged each by keeping whichever of over 100 local disturbances lowered it, and r²SCAN+rVV10 relaxed it to zero stress. This record uses 2 of them.", "check_against_measurements": "We found no measured energy of solution or charge level to check these against. Ten ions' bonds in silica, two silicate glasses and As₂Se₃ were a mean of 3.7% from those in X-ray absorption, and mostly too long, which missed our mark of 3%. The measured ions have compensating charges nearby, which these lack, and six are in a glass of another composition.", "known_errors": "Cells scatter by a median 0.14 eV, and in 10 trials another seed's first search moved the stablest energy by a mean of 0.15 eV (each about 6% of a typical one), and at worst by 0.65 eV. In cells four times as large, 9 energies at charge +1 moved by a mean of 0.02 eV (about 1%), 16 at +2 by 0.10 eV (2%), and 10 at higher charges by 0.25 eV (5%), and at worst by 0.53 eV. About a tenth of charged sites have a potential that is centred away from the guest, and can be further off. VASP's r²SCAN, at the same structures, differed from 21 energies of solution by a mean of 0.04 eV (1.5%). A search twice as hard found a site over 0.1 eV lower for 16 of 81 charges, and ended that much higher for 3. Real films have rarer and deeper sites, and other defects, than a few small cells do, and their density may differ.", "film_alone": {"atoms_in_a_cell": {"Al": 48, "N": 16, "O": 48}, "density_g_per_cm3": 3.19, "r²SCAN_permittivity_at_Γ_as_a_median_of_three_cells": {"static": 8.93, "optical": 3.19}, "gap_at_Γ_eV": {"r²SCAN": 3.8, "r²SCAN+rVV10": 3.74, "PBEsol": 3.14, "HSE06": 4.7, "DD-PBE0": 5.99}}, "definitions": "An energy of solution is that of moving one atom from its own crystal (ferromagnetic fcc Ni, relaxed in each semilocal method on a dense mesh), or from the vacuum, to the lowest site found in a cell. Any electrons go to or from the middle of that method's gap. A real contact sets another Fermi level, and each eV higher adds the charge × 1 eV, so a negative energy needn't mean that the metal dissolves. A charge is the whole cell's, and needn't be the guest's oxidation state. Its images are corrected by Kumagai and Oba's scheme. Charges from −1 to +3 were tried. A learned potential relaxed over 100 starts in a cell, in its voids and its bonds, and at each charge r²SCAN relaxed the lowest few and some others. The guest replaces no atom, so a slow reaction with the film could end lower. A charge has values only if r²SCAN leaves no loose electron, hole or spin in the film in at least half of the cells, though the film's own bonds may take up or give a pair of electrons. A level under 0 or over the gap lies in a band. Two of the film's atoms count as bonded up to 0.33 Å over their covalent radii's sum, unless both are Si, Ge, B or P and they share two or more N, O or C neighbours. A bond is listed as broken or made only if their distance also changes by over 0.5 Å, and a metal's contacts with metals, Si or Ge aren't listed.", "stablest_charge_at_mid-gap": {"r²SCAN": "+1", "r²SCAN+rVV10": "+1", "PBEsol": "+1", "HSE06": "+1", "DD-PBE0": "+1"}, "its_mean_energy_of_solution_eV": {"from_its_crystal": {"r²SCAN": 1.57, "r²SCAN+rVV10": 1.47, "PBEsol": 1.78}, "from_the_free_atom": {"r²SCAN": -3.02, "r²SCAN+rVV10": -3.38, "PBEsol": -3.68, "HSE06": -2.74, "DD-PBE0": -2.74}}, "references'_moments_μB": {"the_free_atom": 2.0, "an_atom_of_its_crystal": {"r²SCAN": 0.7, "r²SCAN+rVV10": 0.7, "PBEsol": 0.6}}, "mean_charge_levels_over_the_valence_edge_eV": {"r²SCAN": {"+3/+2": 0.23, "+2/+1": 1.12, "+1/0": 2.44, "0/−1": 3.6}, "r²SCAN+rVV10": {"+3/+2": 0.24, "+2/+1": 1.11, "+1/0": 2.44, "0/−1": 3.59}, "PBEsol": {"+3/+2": 0.14, "+2/+1": 0.78, "+1/0": 1.77, "0/−1": 3.38}, "HSE06": {"+3/+2": 0.63, "+2/+1": 1.76, "+1/0": 3.5, "0/−1": 4.22}, "DD-PBE0": {"+3/+2": 1.26, "+2/+1": 2.55, "+1/0": 4.39, "0/−1": 4.89}}, "methods_agree_on": {"the_stablest_charge": true, "the_sign_from_its_crystal": true, "the_sign_from_the_free_atom": true}, "by_charge": {"−1": {"mean_from_its_crystal_eV": {"r²SCAN": 3.81, "r²SCAN+rVV10": 3.75, "PBEsol": 3.78}, "mean_from_the_free_atom_eV": {"r²SCAN": -0.79, "r²SCAN+rVV10": -1.09, "PBEsol": -1.68, "HSE06": 0.27, "DD-PBE0": 0.55}, "r²SCAN_lowest_sites": {"cell 1": {"from_its_crystal_eV": 3.8, "charge_correction_in_that_eV": 0.22, "film's_bonds_changed": {"broken": {"Al–O": 3}, "made": {"Al–O": 1}}, "neighbours_Å": "O 1.91, N 1.94, Al 2.21, Al 2.34, O 2.41", "guest's_Bader_charge_e": -0.31, "cell's_moment_μB": 1.0, "guest's_Hirshfeld_moment_μB": 0.53, "highest_filled_level": {"over_the_film's_valence_edge_eV": 2.76, "share_on_the_guest": 0.3}, "atoms_within_3.6_Å_of_the_guest_xyz": "O -0.76 -1.09 -1.37; N 0.89 1.39 1.01; Al 1.84 0.73 -0.99; Al 1.54 -1.19 1.29; O -1.74 0.47 1.60; O -0.07 -1.74 2.11; Al -0.42 1.48 2.40; Al 0.61 -1.45 -2.44; Al -1.87 -1.35 2.00; Al 0.90 2.97 0.05; O 2.08 -0.53 -2.28; N 1.32 2.37 -1.65; Al -2.22 -2.06 -1.21; O -0.75 3.31 -0.42; N -2.03 1.51 -2.33; Al -0.49 2.63 -2.16; Al 2.32 1.56 2.12; O 2.58 -0.14 2.43; N -2.98 -1.88 0.48"}, "cell 2": {"from_its_crystal_eV": 3.81, "charge_correction_in_that_eV": 0.15, "film's_bonds_changed": {"broken": {"Al–O": 5, "Al–N": 1}, "made": {"Al–O": 5}}, "neighbours_Å": "O 2.06, N 2.09, Al 2.30, Al 2.47", "guest's_Bader_charge_e": -0.61, "cell's_moment_μB": 1.0, "guest's_Hirshfeld_moment_μB": 0.69, "highest_filled_level": {"over_the_film's_valence_edge_eV": 2.98, "share_on_the_guest": 0.37}, "atoms_within_3.6_Å_of_the_guest_xyz": "O -1.96 0.37 0.52; N 1.22 -0.89 -1.44; Al 1.29 -0.40 1.86; Al -0.03 -2.19 -1.15; Al -1.44 0.17 2.25; Al 0.88 0.51 -2.61; Al -2.65 -0.98 -0.42; O -1.65 -1.62 -1.84; O -0.81 -3.06 0.28; O 0.07 -0.12 3.25; N 0.49 2.29 -2.26; O 1.43 2.95 0.23; O 1.55 -2.16 2.07; N 3.08 0.47 1.54"}}}, "0": {"mean_from_its_crystal_eV": {"r²SCAN": 2.11, "r²SCAN+rVV10": 2.04, "PBEsol": 1.97}, "mean_from_the_free_atom_eV": {"r²SCAN": -2.49, "r²SCAN+rVV10": -2.81, "PBEsol": -3.49, "HSE06": -1.6, "DD-PBE0": -1.35}, "r²SCAN_lowest_sites": {"cell 1": {"from_its_crystal_eV": 1.95, "film's_bonds_changed": {"broken": {"Al–O": 1}}, "neighbours_Å": "O 1.85, N 1.88, Al 2.19", "guest's_Bader_charge_e": -0.07, "cell's_moment_μB": 0, "highest_filled_level": {"over_the_film's_valence_edge_eV": 2.26, "share_on_the_guest": 0.87}, "atoms_within_3.6_Å_of_the_guest_xyz": "O -0.75 -1.20 -1.20; N 0.85 1.38 0.95; Al 1.71 0.84 -1.07; O -1.86 0.56 1.72; O -0.35 -1.70 1.94; Al 0.50 -1.32 -2.42; Al -0.43 1.47 2.39; Al 0.81 2.97 0.02; O 2.01 -0.46 -2.31; Al -2.10 -1.25 1.97; N 1.22 2.47 -1.73; Al -2.32 -1.97 -1.21; Al 2.23 1.51 2.12; Al 1.05 -1.33 3.09; O -0.82 3.42 -0.44; Al 0.38 -3.24 1.44; Al -0.59 2.76 -2.19; O 3.47 0.68 -0.62; N -2.11 1.64 -2.40"}, "cell 2": {"from_its_crystal_eV": 2.26, "film's_bonds_changed": {"broken": {"Al–O": 5, "Al–N": 1}, "made": {"Al–O": 5}}, "guest's_Bader_charge_e": -0.18, "cell's_moment_μB": 0, "highest_filled_level": {"over_the_film's_valence_edge_eV": 1.77, "share_on_the_guest": 0.84}, "atoms_within_3.6_Å_of_the_guest_xyz": "O -1.72 0.24 0.76; N 1.19 -0.78 -1.28; Al 1.30 -0.33 1.93; Al -0.07 -2.13 -1.07; Al 0.83 0.61 -2.52; Al -2.67 -0.93 -0.26; O -1.69 -1.53 -1.72; Al -1.62 0.21 2.53; O -0.89 -2.95 0.37; O 0.01 0.01 3.23; N 0.41 2.38 -2.19; O 1.33 3.01 0.29; O 1.43 -2.08 2.14; N 2.98 0.57 1.60"}}}, "+1": {"mean_from_its_crystal_eV": {"r²SCAN": 1.57, "r²SCAN+rVV10": 1.47, "PBEsol": 1.78}, "mean_from_the_free_atom_eV": {"r²SCAN": -3.02, "r²SCAN+rVV10": -3.38, "PBEsol": -3.68, "HSE06": -2.74, "DD-PBE0": -2.74}, "r²SCAN_lowest_sites": {"cell 1": {"from_its_crystal_eV": 1.74, "charge_correction_in_that_eV": 0.2, "film's_bonds_changed": {"broken": {"Al–O": 1}}, "neighbours_Å": "O 1.89, N 1.93, O 2.17, O 2.37, Al 2.39", "guest's_Bader_charge_e": 0.57, "cell's_moment_μB": 1.0, "guest's_Hirshfeld_moment_μB": 0.97, "highest_filled_level": {"over_the_film's_valence_edge_eV": 0.68, "share_on_the_guest": 0.83}, "lowest_empty_level": {"over_the_film's_valence_edge_eV": 2.1, "share_on_the_guest": 0.82}}, "cell 2": {"from_its_crystal_eV": 1.39, "charge_correction_in_that_eV": 0.22, "film's_bonds_changed": "none", "neighbours_Å": "N 2.05, O 2.06, O 2.25, O 2.29", "guest's_Bader_charge_e": 0.6, "cell's_moment_μB": 1.0, "guest's_Hirshfeld_moment_μB": 0.94, "highest_filled_level": {"over_the_film's_valence_edge_eV": 1.4, "share_on_the_guest": 0.84}, "lowest_empty_level": {"over_the_film's_valence_edge_eV": 3.25, "share_on_the_guest": 0.44}}}}, "+2": {"mean_from_its_crystal_eV": {"r²SCAN+rVV10": 2.23, "PBEsol": 2.56}, "mean_from_the_free_atom_eV": {"r²SCAN+rVV10": -2.62, "PBEsol": -2.9, "HSE06": -2.15, "DD-PBE0": -2.3}, "r²SCAN_lowest_sites": {"cell 1": {"charge_correction_in_that_eV": 0.78, "film's_bonds_changed": {"broken": {"Al–O": 4, "Al–N": 2}, "made": {"Al–N": 1, "Al–O": 3}}, "neighbours_Å": "O 1.84, O 1.87, N 1.88, O 1.93", "guest's_Bader_charge_e": 0.88, "cell's_moment_μB": 0, "highest_filled_level": {"over_the_film's_valence_edge_eV": -0.11, "share_on_the_guest": 0.81}, "lowest_empty_level": {"over_the_film's_valence_edge_eV": 2.02, "share_on_the_guest": 0.59}, "atoms_within_3.6_Å_of_the_guest_xyz": "O 1.47 -0.21 -1.09; O -1.39 0.44 1.16; N -0.16 -1.87 -0.15; O 0.23 1.86 -0.47; Al 1.81 -1.59 0.06; Al 0.42 0.67 -2.32; Al -1.39 2.12 0.42; O -1.03 -0.48 -2.40; O 1.60 -1.05 1.90; Al -0.44 -2.12 -1.98; Al -2.59 -0.94 1.00; Al 1.88 2.50 -0.12; O 0.27 1.29 3.00; Al 1.87 0.62 2.65; Al -1.06 0.09 3.15; O -2.36 2.06 -1.14; Al -0.96 -3.23 0.69; O -1.58 -1.50 2.67; O -3.45 -0.32 -0.52; N 2.66 1.83 1.48"}, "cell 2": {"from_its_crystal_eV": 2.19, "charge_correction_in_that_eV": 0.85, "film's_bonds_changed": "none", "neighbours_Å": "O 2.02, O 2.12, N 2.17, O 2.17, O 2.21", "guest's_Bader_charge_e": 1.17, "cell's_moment_μB": 2.0, "guest's_Hirshfeld_moment_μB": 1.65, "lowest_empty_level": {"over_the_film's_valence_edge_eV": 0.8, "share_on_the_guest": 0.82}}}}, "+3": {"mean_from_its_crystal_eV": {"r²SCAN": 4.02, "r²SCAN+rVV10": 3.86, "PBEsol": 3.99}, "mean_from_the_free_atom_eV": {"r²SCAN": -0.57, "r²SCAN+rVV10": -0.99, "PBEsol": -1.47, "HSE06": -0.43, "DD-PBE0": -0.56}, "r²SCAN_lowest_sites": {"cell 1": {"from_its_crystal_eV": 4.17, "charge_correction_in_that_eV": 1.58, "film's_bonds_changed": {"broken": {"Al–N": 2, "Al–O": 1}, "made": {"Al–O": 2}}, "neighbours_Å": "O 1.78, N 1.82, N 1.89, O 1.90", "guest's_Bader_charge_e": 1.09, "cell's_moment_μB": 1.0, "guest's_Hirshfeld_moment_μB": 0.66, "highest_filled_level": {"over_the_film's_valence_edge_eV": -1.43, "share_on_the_guest": 0.11}, "lowest_empty_level": {"over_the_film's_valence_edge_eV": -0.11, "share_on_the_guest": 0.57}, "atoms_within_3.6_Å_of_the_guest_xyz": "O -0.02 -1.57 0.84; N 1.68 0.42 0.53; N -1.89 0.03 0.14; O -0.13 1.82 -0.55; Al -1.49 1.75 0.81; O -0.60 1.16 2.32; Al 2.45 -0.91 -0.52; Al -2.21 -0.18 -1.70; O 1.73 -1.01 -2.13; Al -0.48 -0.82 2.77; Al 1.64 2.47 -0.51; N -0.74 -0.36 -2.92; Al 1.07 0.69 -2.80; Al 0.59 -3.02 0.02; Al 2.18 -0.08 2.23; Al -2.70 -1.36 1.01; O 2.38 1.53 -1.80; Al -1.25 2.68 -1.89; O 2.38 -2.61 0.08"}, "cell 2": {"from_its_crystal_eV": 3.87, "charge_correction_in_that_eV": 1.86, "film's_bonds_changed": {"broken": {"Al–O": 1, "Al–N": 1}, "made": {"Al–O": 2}}, "neighbours_Å": "N 1.93, O 2.02, O 2.04, O 2.14, O 2.18", "guest's_Bader_charge_e": 1.22, "cell's_moment_μB": 3.0, "guest's_Hirshfeld_moment_μB": 1.7, "lowest_empty_level": {"over_the_film's_valence_edge_eV": 0.37, "share_on_the_guest": 0.22}, "atoms_within_3.6_Å_of_the_guest_xyz": "N 1.40 1.32 -0.13; O -1.36 1.46 -0.35; O 0.04 -0.29 -2.02; O -0.92 -0.38 1.90; O -0.45 -2.13 -0.17; Al 0.07 2.65 -0.20; Al -1.71 -1.80 1.19; Al 2.75 0.01 -0.22; Al -0.94 -1.78 -2.00; O -2.86 -0.87 0.25; N 2.47 -1.47 0.91; Al 1.13 -2.76 0.63; Al -2.80 0.94 0.82; Al -1.51 1.92 -2.18; Al 1.51 -0.30 -3.03; O 2.97 -0.21 -1.96"}}}}, "doubts": ["Some of these results are doubtful; see the notes after them."], "notes_on_the_results": {"doubts": ["At charge +1 in cell 1, a site that was lower only by the film's own settling was passed over.", "At charge +2 in cell 1, the film ends 0.59 eV lower in r²SCAN once the guest is taken out again, and that gain isn't counted.", "At charge +3 in cell 1, a site that was lower only by the film's own settling was passed over.", "At charge +3, the cells' sites rank quite differently in PBEsol and DD-PBE0 than in r²SCAN, so the mean there is probably too high, and its levels unsure."]}, "run_times": ["the guest's starting places, by geometry alone, 2 runs: 12 to 13 s each on 4 vCPUs (Intel Xeon).", "relaxations with a learned potential, and not DFT, 20 runs (113 atoms): 4 to 18 s each on one shared H100.", "relaxations at each charge, in r²SCAN at the searches' cutoff, in our DFT code, 2 runs (113 atoms): 158 to 165 s each on one H100.", "single points in r²SCAN, then r²SCAN+rVV10, then PBEsol, with the search for lower states, in our DFT code, 12 runs (112 to 113 atoms): 37 to 276 s each on 8 vCPUs (AMD EPYC, AMD EPYC 9755).", "single points in HSE06, then DD-PBE0, with the search for lower states, in our DFT code, 2 runs (112 atoms): 12 to 13 s each on one H200.", "relaxations at each charge, in r²SCAN at the searches' cutoff, in our DFT code, 2 runs (113 atoms): 947 to 1,103 s each on 4 vCPUs (AMD EPYC 9755).", "relaxations of the film with the guest taken out, in r²SCAN at the searches' cutoff, in our DFT code, 5 runs (112 atoms): 61 to 350 s each on 4 vCPUs (AMD EPYC 9755).", "single points in r²SCAN, with the search for lower states, in our DFT code, 4 runs (112 atoms): 56 to 186 s each on 8 vCPUs (AMD EPYC 9755).", "single points in HSE06, then DD-PBE0, with the search for lower states, in our DFT code, 10 runs (113 atoms): 23 to 74 s each on one H100.", "the free atom in r²SCAN, in our DFT code (1 atoms): 366 s on 8 vCPUs (AMD EPYC).", "the free atom in r²SCAN+rVV10, in our DFT code (1 atoms): 402 s on 8 vCPUs (AMD EPYC).", "the free atom in PBEsol, in our DFT code (1 atoms): 344 s on 8 vCPUs (AMD EPYC).", "the free atom in HSE06, in our DFT code (1 atoms): 171 s on 8 vCPUs (AMD EPYC).", "the free atom in DD-PBE0, in our DFT code (1 atoms): 215 s on 8 vCPUs (AMD EPYC).", "the guest's own crystal, relaxed in r²SCAN, in our DFT code (1 atoms): 9 s on 8 vCPUs (AMD EPYC).", "the guest's own crystal, relaxed in r²SCAN+rVV10, in our DFT code (1 atoms): 8 s on 8 vCPUs (AMD EPYC).", "the guest's own crystal, relaxed in PBEsol, in our DFT code (1 atoms): 8 s on 8 vCPUs (AMD EPYC)."]}